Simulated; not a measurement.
{"film": "amorphous In–Ga–Zn oxide (In:Ga:Zn = 3:2:1)", "defect": "a proton", "series": "Protons in whole cells of amorphous In–Ga–Zn oxides, from film to film", "method": "Plane-wave PAW DFT in our DFT code, at the one k-point (¼, ¼, ¼) and at the film's own fixed lattice. r²SCAN found the structures, with the middle of a smooth cutoff at 330 eV in the searches and then at 540 eV. HSE06, DD-PBE0 and HISS are single points at those structures, at 510 eV. DD-PBE0 has 1/ε∞ = 0.267 of exact exchange, by the film's calculated ε∞, and HISS is a double range-separated hybrid. An even number of electrons was relaxed without spin, and then tested for a lower magnetic state in r²SCAN, but not in the hybrids. \"HSE06, relaxed\" has each structure converged again in HSE06. The search alone was at the k-point (½, ½, ½). A site is named by the metals about its O in the perfect film. The proton was relaxed from three starts on every O, and from more on the lower ones, with no anneal of the film. The hydride was relaxed in holes throughout the cell, and again about the lowest. A minimum or a hop wasn't kept if its atoms that move over 0.5 Å are 20 or more, and form a chain across the cell, and so join their own images. A glass can relax for good when it's disturbed. So at low or limiting minima the defect was undone and the film relaxed, and any gain of over 0.05 eV was added back there, and at each minimum that is nearer to that film than to the first. That test can miss a gain, so a low site may still owe some of its depth to one. It can also find a gain that a form hadn't taken, which puts that form too high. At −1, H was also searched throughout the cell as a hydroxyl beside two electrons that metals trap, mostly by drawing two metals together as the O between them made way. That search was at (¼, ¼, ¼), and passed over any form whose undoing left the glass itself lower. Each such form has its own correction for images. It had no hops, so how fast it arises is unknown. The table's energies are r²SCAN single points at 540 eV on the search's structures. An O's lowest minimum may also be one that the search for hops came upon, and the low sites were searched hardest. The cell's lowest were relaxed again at 540 eV. A linear fit of ours, of the hybrids' energies to interatomic distances, then picked any further minima of charge +1 that a hybrid might put under the lowest, and up to three of those were converged too. One was passed over if it lay in another relaxed film, or if its own or a neighbour's undoing showed a gain in r²SCAN, or by that fit one of over half its depth in a hybrid. No value is the fit's. A formation energy has the Fermi level at the same method's conduction edge, with the atoms at rest, counts O from ½O₂ and H from ½H₂, and has Kumagai and Oba's correction for a charge's images, as the mean over the cell's converged structures at that charge. The level is the Fermi level at which the lowest forms that were found at the two charges tie, wherever they lie in the cell. It's counted from that edge, so one in the gap is negative. Lengths, charges and harmonic wavenumbers are r²SCAN's. In, Ga and Zn count as bonded to O within 2.65, 2.35 and 2.5 Å, and to H within 2.45, 2.2 and 2.25. A bond to O is broken or made if it passes that by 0.15 Å on both sides.", "film's_making": "The film is modelled by 8 cubic, periodic and stoichiometric cells of 174 atoms, with no surface and no hydrogen of their own. A learned potential cooled each from a melt, at 10 K/ps from 1,900 to 700 K, at no pressure. r²SCAN relaxed the cells to zero pressure, though a cube keeps a shear stress of about 1 GPa, and aged them: it put a vacancy (neutral, and +2) or a proton at each O, or a hydride beside each metal atom, relaxed, undid that and relaxed again, and kept any form that was over 0.04 eV lower with no O–O or metal–metal bond. A wider search can still find lower ones. A sputtered or ALD film isn't made so, and its structure may differ.", "known_errors": "In six cells of different compositions, r²SCAN's search for the proton went on with more starts at every O and about 70% more hops, which lowered the lowest site in one, by 0.06 eV. An anneal by a learned potential, of 32 ps at up to 900 K, then led to a deeper site in two, by 0.12 and 0.18 eV (9 and 15% of the long-range barrier), or in all six, by up to 0.5, if changes that span the cell count. None of those cells was of lowered density. Some of a site's depth in a hybrid may be a gain of the film's that r²SCAN lacks. The remaining tests were of defects at single sites in such films. Forms in five compositions were relaxed again in cells eight times as large, in r²SCAN at the lower cutoff and with no new search. Some bare vacancies then gave their electrons to the band, and fell by 0.4 to 1.5 eV (30% of r²SCAN's gap or more), so the small cell can hold forms that a film wouldn't. They were all three neutral ones whose filled level lay within 0.3 eV of the conduction edge, three of 13 from there to 0.7, and seven of nine at +1 within 0.6, but none of 13 deeper forms. With electrons kept at the defect, 39 levels moved by 0.05 eV (root mean square; 4% of that gap), and 81 formation energies by 0.06, but 20 others, in which more than five atoms move over 0.5 Å, by 0.18 (15%). At the same structures, 16 r²SCAN levels differed in VASP by 0.04 eV, and 40 formation energies by 0.07 (root mean squares; 3 and 5% of the gap). From each method's conduction edge, 29 levels lay on average 0.57 eV higher in r²SCAN than in the RPA with G₀W₀'s edge, and 0.40 higher in HSE06 (19 and 14% of G₀W₀'s gap). DD-PBE0's and HISS's differed from the RPA's by 2 and 5% of it (root mean squares), though their gaps are 17% wider. Those tests were made before the hydroxyl was searched at −1. With about twice the starts its energy stayed within 0.05 eV at 17 of 24 sites, fell at six, by up to 0.3 eV (about 25% of r²SCAN's gap), and rose at one, by 0.4. A site then also starts from the whole cell's other minima, which lowered about one in eight, by a median of 0.3 eV and up to 1.2. Others may be missed by as much. In cells eight times as large, 20 forms with two electrons trapped beside one H were relaxed again too. Five of the nine whose filled level lay over r²SCAN's conduction edge or within 0.3 eV of it gave them to the band, but none of 11 deeper ones. With their electrons kept, their levels moved by 0.05 eV (root mean square; 3% of r²SCAN's gap). With the hydroxyl, 13 r²SCAN levels differed in VASP by 0.02 eV (2% of the gap), and 11 lay on average 0.57 eV over the RPA's, HSE06's 0.36 over, DD-PBE0's 0.04 under and HISS's 0.06 over (19, 12, 1 and 2% of G₀W₀'s gap). The correction for images puts its whole charge at the H, which by a model of two point charges lowers its level by about 0.02 eV.", "lab_check": "We found no measured thermodynamic level or formation energy of this defect in an amorphous film, so those and their trends with composition are unchecked. r²SCAN and HSE06 make H a shallow donor in crystalline ZnO, In₂O₃ and β-Ga₂O₃, as H or muonium is observed to be, while DD-PBE0 and HISS put its (+1/−1) level 0.3 eV under β-Ga₂O₃'s conduction edge. In dense amorphous InGaZnO₄ each method makes the lowest H⁺ stabler than the lowest H⁻ up to the conduction edge, in all eight cells, and in HSE06 no neutral atom was stable at any of 58 sites, as measured carriers and muons imply. A hydroxyl beside two trapped electrons, which was searched after that check, is stabler than the cell's lowest H⁺ at the edge in one of them in DD-PBE0 and HISS, and in none in r²SCAN or HSE06. With no bar set, H⁻'s filled level there (at the 50 or so sites where it stood out from the valence band) was on average 27% shallower in HSE06 than a measured state that grows with H but may be OH's, and 3 to 6% deeper in HISS and DD-PBE0. Five of hydrogen's harmonic wavenumbers in crystalline ZnO and In₂O₃ were 5.3% from measured ones in r²SCAN (root mean square, with the stretches' anharmonicity taken out), which just misses our bar of 5%. HSE06's gap of amorphous InGaZnO₄ is 21% under measured ones, and DD-PBE0's and HISS's are 8 to 9% over.", "cell": {"name": "cell 3", "atoms": "In36 Ga24 Zn12 O102", "side_Å": 12.99, "film's_density_g/cm³": 6.15, "defects_per_cm³": "5e+20"}, "table_in_r²SCAN": {"columns": "the O and its metals; and at its lowest minimum, H's distances to that O and to the next in Å, the furthest move of an atom of the film in Å, and the energy. Energies are in eV, over the table's lowest.", "rows": ["72 In2GaZn 0.976 2.08 0.7 0.56", "73 In2GaZn 0.998 1.65 0.7 1.12", "74 InGa2Zn 0.994 1.90 1.2 0.88", "75 In2Ga 0.989 1.96 0.7 0.60", "76 In4 1.001 1.63 0.8 0.73", "77 In3Ga 1.019 1.53 0.5 1.43", "78 In3 0.981 2.01 0.4 0.54", "79 In2Ga 0.996 1.80 1.0 0.52", "80 In2GaZn 0.974 2.04 0.4 0.37", "81 In3 0.980 2.10 1.0 0.74", "82 In3 0.973 1.97 0.2 0.54", "83 In3Ga 1.025 1.51 0.5 0.94", "84 InGaZn 0.997 1.60 1.3 0.72", "85 InGa2 0.970 2.37 0.7 0.56", "86 InGaZn2 0.989 1.80 1.0 1.64", "87 In2Zn2 0.999 1.62 1.1 0.74", "88 In2Ga 0.976 2.47 0.3 1.29", "89 In3Ga 1.071 1.39 0.6 1.46", "90 InGa2 1.005 1.54 1.2 0.72", "91 InGaZn2 0.991 1.66 0.5 0.32", "92 In2GaZn 0.973 2.14 0.5 1.09", "93 In3Ga 0.982 1.83 0.4 0.19", "95 In3Ga 1.013 1.62 0.5 0.80", "96 In2Ga2 0.981 2.21 0.7 1.41", "97 In2Ga2 0.977 2.00 0.6 1.48", "98 GaZn2 1.001 1.67 0.8 0.75", "99 In2Ga 1.000 1.61 0.4 0.80", "100 In2Ga 1.006 1.55 0.2 0.89", "101 In2Ga 0.972 2.48 0.3 0.44", "102 In4 0.990 1.80 0.8 0.76", "103 In2Ga 0.971 2.39 0.5 0.55", "104 In2Ga 0.970 2.34 0.3 0.81", "105 In4 0.985 1.86 1.1 0.88", "106 In2Ga 0.973 2.17 0.5 0.91", "107 In2Ga2 1.009 1.59 0.7 1.17", "108 In2Ga2 0.992 1.60 0.8 0.69", "109 In2GaZn 0.985 1.81 0.5 0.74", "110 Ga2Zn 0.970 2.15 1.2 0.68", "111 In4Zn 0.974 2.33 0.4 1.46", "112 In2Ga 1.019 1.58 0.3 0.83", "113 In2Ga 1.001 1.70 0.3 0.82", "114 InGa2Zn 0.965 2.16 1.1 0.93", "115 In3Ga 0.978 2.06 0.9 1.27", "116 InGaZn 1.016 1.61 0.6 0.47", "117 In3Zn 0.982 1.93 0.6 0.78", "118 In2Ga2 0.982 2.02 1.1 1.32", "119 In2Ga 1.019 1.64 1.1 0.64", "120 In2GaZn 0.964 2.19 0.5 1.16", "121 InGa2 0.976 2.23 0.2 0.46", "122 Ga2Zn 0.986 1.88 1.1 1.11", "123 In2GaZn 0.976 2.19 0.4 0.75", "124 In2Zn 0.999 1.78 0.3 0.56", "125 InZn2 0.981 1.98 0.7 0.33", "126 InGaZn 1.009 1.63 0.6 1.06", "127 InGaZn 0.970 2.13 0.1 1.37", "128 In3Zn 1.010 1.60 0.6 0.84", "129 InGaZn2 0.999 1.60 1.6 0.49", "130 In3Zn 0.971 2.24 0.3 0.61", "131 In3 0.981 1.77 0.3 0.93", "132 In2Ga 0.969 1.96 0.2 0.74", "133 In3Zn 0.991 1.78 0.4 0.63", "134 In2Ga2 0.982 1.73 0.3 0.86", "135 InGa2 1.014 1.56 0.8 1.54", "136 InGaZn 0.994 1.82 0.3 0.55", "137 In2Ga 1.004 1.65 0.4 1.44", "138 In2Ga2 0.972 2.12 0.4 1.54", "139 InGa2 0.982 1.99 0.3 0.98", "140 In3Ga 0.993 1.64 0.4 1.00", "141 In2GaZn 1.002 1.60 0.6 1.16", "142 InGa2 1.001 1.51 1.1 0.71", "143 In2Zn 0.982 1.86 0.4 0.63", "144 InGa2 1.002 1.67 0.7 0.72", "145 In2Ga2 0.986 1.72 1.2 1.27", "146 InGa2Zn 1.010 1.62 0.4 0.91", "147 In2Ga 1.003 1.59 0.3 0.90", "148 Ga3 1.022 1.58 0.6 1.13", "149 In2Ga 0.994 1.68 0.3 0.81", "150 In4 0.976 2.01 0.8 1.10", "151 In2Zn 1.001 1.77 0.6 1.08", "152 In2Ga 0.973 2.27 0.2 0.69", "153 In2Zn2 0.970 2.43 0.9 0.49", "154 In2GaZn 0.982 1.76 0.5 1.14", "155 InGa2 0.974 2.19 0.5 0.94", "156 In2GaZn 0.973 2.17 1.1 0.74", "157 In3 0.998 1.79 0.8 0.54", "158 InGa2 0.975 2.20 0.6 0.92", "159 In3Ga 0.993 1.81 0.9 0.52", "160 In4 0.974 1.94 0.2 1.02", "161 In2GaZn 0.991 1.82 1.2 1.11", "162 InGaZn 1.008 1.66 0.5 0.98", "163 In2Ga2 0.996 1.64 1.1 1.35", "164 In3Zn 0.992 1.78 0.6 1.34", "165 Ga3 1.059 1.51 0.4 0.81", "166 In2Ga 1.037 1.45 0.5 0.97", "167 In2Ga2 0.996 1.74 1.1 0.84", "168 In2Ga 0.985 2.10 0.5 0.85", "169 In2Ga 0.987 1.75 1.4 0.00", "171 In2GaZn 0.978 1.75 1.0 1.15", "172 InGaZn2 0.997 1.64 0.4 0.93", "173 In3Ga 1.034 1.49 1.1 0.87"], "mean_eV": 0.88, "standard_deviation_eV": 0.32, "mean_by_metals_eV": {"In3": "0.66 at 5 sites", "In2Zn": "0.75 at 3 sites", "In2Ga": "0.77 at 20 sites", "InGa2": "0.84 at 9 sites", "InGaZn2": "0.84 at 4 sites", "In3Zn": "0.84 at 5 sites", "InGaZn": "0.86 at 6 sites", "In4": "0.90 at 5 sites", "InGa2Zn": "0.91 at 3 sites", "In2GaZn": "0.92 at 12 sites", "In3Ga": "0.94 at 9 sites", "In2Ga2": "1.19 at 10 sites"}}, "O_on_which_no_minimum_was_kept": {"In4": 1, "InZn3": 1}, "cell's_gap_eV": {"r²SCAN": 1.45, "HSE06": 2.5, "DD-PBE0": 3.36, "HISS": 3.44, "HSE06, relaxed": 2.59}, "lowest_at_charge_+1": [{"site": "O 169 (In2Ga)", "its_metals_in_the_perfect_film_(and_how_many_O_each_has)": "Ga at 1.85 Å (5 O), In at 2.16 Å (6 O), In at 2.23 Å (6 O)", "hydrogen_is": "a hydroxyl", "hydrogen": [{"nearest_O_Å": 0.987, "next_O_Å": 1.75, "between_those_O_Å": 2.73, "nearest_O's_metals": "Ga at 1.93 Å (5 O), In at 2.23 Å (6 O)", "Bader_charge_e": 0.61}], "H's_wavenumbers_cm⁻¹": [3292, 1186, 826], "film's_change": {"furthest_move": "In by 1.46 Å", "move_over_0.5_Å": "1 In, 1 Zn and 1 O", "bonds_broken": "2 In–O and 1 Zn–O", "bonds_made": "2 In–O and 2 Zn–O"}, "atoms_within_3.5_Å_xyz": "H 0.00 0.00 0.00; O 0.22 0.54 0.79; O -0.10 -0.82 -1.55; Ga -0.97 -0.09 2.17; In 2.45 0.55 0.79; Ga -0.01 0.67 -2.64; O -1.18 -1.90 1.75; Ga 1.67 -1.95 -1.65; O -1.40 1.77 -2.06; O 2.84 -0.47 -1.12; O -2.77 0.03 1.37; Ga -1.59 -1.94 -1.91; O 0.87 -3.23 -0.54; O 2.43 -1.59 1.78; In -3.19 1.13 -0.44", "formation_energy_eV": {"r²SCAN": -1.33, "HSE06": -1.25, "DD-PBE0": -0.89, "HISS": -0.93, "HSE06, relaxed": -1.2}}, {"site": "O 93 (In3Ga)", "its_metals_in_the_perfect_film_(and_how_many_O_each_has)": "In at 2.13 Å (5 O), In at 2.14 Å (6 O), Ga at 2.21 Å (5 O), In at 2.26 Å (6 O)", "hydrogen_is": "a hydroxyl", "hydrogen": [{"nearest_O_Å": 0.981, "next_O_Å": 1.83, "between_those_O_Å": 2.74, "nearest_O's_metals": "In at 2.16 Å (5 O), In at 2.24 Å (6 O), In at 2.49 Å (6 O)", "Bader_charge_e": 0.6}], "H's_wavenumbers_cm⁻¹": [3390, 1046, 886], "film's_change": {"furthest_move": "Ga by 0.38 Å"}, "atoms_within_3.5_Å_xyz": "H 0.00 0.00 0.00; O 0.25 -0.94 0.15; O 0.38 1.77 -0.21; Ga 1.83 1.25 0.85; O -2.35 0.26 0.71; In -1.72 -1.77 0.48; In 0.55 1.33 -2.28; In 2.01 -1.65 -1.04; O -1.48 0.56 -2.35; O 1.34 0.50 2.47; O 2.87 0.13 -0.16; O 1.05 -0.75 -2.67; In 1.20 -1.63 2.34; Ga -2.01 1.34 2.17; O -0.73 -2.43 2.24; In -3.02 1.18 -1.01; O -1.83 -2.46 -1.50", "formation_energy_eV": {"r²SCAN": -1.14, "HSE06": -0.96, "DD-PBE0": -0.61, "HISS": -0.63, "HSE06, relaxed": -0.91}}], "lowest_H⁻_at_charge_−1,_from_176_starts": [{"hydrogen_is": "H on metal", "hydrogen": [{"nearest_O_Å": 2.34, "its_metals": "Ga at 1.59 Å (3 O), In at 2.27 Å (6 O)", "Bader_charge_e": -0.45}], "H's_wavenumbers_cm⁻¹": [1802, 821, 755], "film's_change": {"furthest_move": "Ga by 0.83 Å", "move_over_0.5_Å": "1 Ga", "bonds_broken": "1 Ga–O"}, "atoms_within_3.5_Å_xyz": "H 0.00 0.00 0.00; Ga 1.31 0.64 0.64; In 0.51 -1.90 -1.13; O -1.06 -2.07 0.29; O 1.05 -0.17 -2.23; O 0.97 0.06 2.44; O 0.79 2.38 0.93; Zn -1.28 2.34 0.36; In 0.01 -1.79 2.10; O 2.91 0.16 -0.17; O -0.48 2.53 -1.44; O 1.57 -2.39 0.74; O -2.89 1.33 0.58; In -0.12 1.27 -3.12; O -1.72 -0.79 2.85", "formation_energy_eV": {"r²SCAN": 1.21, "HSE06": 1.04, "DD-PBE0": 0.65, "HISS": 0.52, "HSE06, relaxed": 0.98}}, {"hydrogen_is": "H on metal", "hydrogen": [{"nearest_O_Å": 2.381, "its_metals": "Ga at 1.84 Å (4 O), In at 1.94 Å (5 O)", "Bader_charge_e": -0.47}], "H's_wavenumbers_cm⁻¹": [1193, 1084, 770], "film's_change": {"furthest_move": "O by 0.38 Å"}, "atoms_within_3.5_Å_xyz": "H 0.00 0.00 0.00; Ga -1.50 0.70 -0.79; In 0.84 1.67 0.53; O -2.17 0.33 0.92; O -0.33 2.05 -1.40; O 1.02 -0.54 -2.52; O 2.44 1.18 -0.80; O -1.12 -2.63 -0.10; O -2.21 -0.69 -1.83; In -1.68 -1.59 1.86; O 1.57 0.91 2.35; O 0.44 -1.84 2.32; O 2.33 -1.88 0.10; In -0.64 -2.02 -2.22; O -0.82 2.85 1.40; In 2.36 -1.02 2.04; In 1.34 1.74 -2.62; In 2.97 -0.80 -1.60", "formation_energy_eV": {"r²SCAN": 1.24, "HSE06": 1.11, "DD-PBE0": 0.74, "HISS": 0.76, "HSE06, relaxed": 1.03}}], "level_(+1/−1)_with_H⁻_alone_at_−1,_from_the_conduction_edge_eV": {"r²SCAN": 1.27, "HSE06": 1.14, "DD-PBE0": 0.77, "HISS": 0.73, "HSE06, relaxed": 1.09}, "methods_agree_on_its_sign": true, "lowest_hydroxyls_beside_two_trapped_electrons_at_charge_−1,_from_401_starts": [{"hydrogen_is": "a hydroxyl", "hydrogen": [{"nearest_O_Å": 1.019, "next_O_Å": 1.52, "between_those_O_Å": 2.53, "nearest_O's_metals": "Ga at 1.94 Å (5 O), Zn at 2.08 Å (4 O), In at 2.36 Å (6 O)", "Bader_charge_e": 0.63}], "trapped_electrons": {"of_the_highest_filled_level": "In with 3 O has 29% (and gains 0.92 e), Ga with 4 O has 8% (and gains 0.25 e)", "closest_of_those_metals": "In–Ga at 2.87 Å, against 3.26 in the perfect film"}, "H's_wavenumbers_cm⁻¹": [2652, 1270, 1104], "film's_change": {"furthest_move": "O by 2.84 Å", "move_over_0.5_Å": "9 O, 2 Ga, 3 Zn and 2 In", "bonds_broken": "5 In–O, 3 Ga–O and 5 Zn–O", "bonds_made": "7 In–O, 4 Ga–O and 5 Zn–O"}, "atoms_within_3.5_Å_xyz": "H 0.00 0.00 0.00; O -1.00 0.06 -0.17; O 1.49 0.11 0.26; Ga -1.41 1.95 -0.34; Zn -1.39 -1.64 -1.30; Zn 1.41 -0.03 2.22; In 1.75 2.06 -0.38; O -0.21 -1.04 2.52; In 2.22 -1.13 -1.27; In -2.04 -0.37 1.90; O -0.05 2.25 -1.70; O 0.42 -2.05 -2.04; O -0.31 2.90 0.85; O -2.27 -2.18 0.49; O 2.11 0.78 -2.41; O -2.84 1.42 1.02; Ga 0.43 1.14 -3.24", "formation_energy_eV": {"r²SCAN": 0.71, "HSE06": 0.63, "DD-PBE0": 0.3, "HISS": 0.53, "HSE06, relaxed": 0.61}, "notes": ["The film doesn't go back once this form is undone, but in r²SCAN stays 0.62 eV over where it began, which could hide a gain of its own."]}, {"hydrogen_is": "a hydroxyl", "hydrogen": [{"nearest_O_Å": 0.979, "next_O_Å": 1.95, "between_those_O_Å": 2.92, "nearest_O's_metals": "Ga at 1.82 Å (4 O), In at 2.20 Å (4 O)", "Bader_charge_e": 0.62}], "trapped_electrons": {"of_the_highest_filled_level": "In with 4 O has 20% (and gains 0.59 e), In with 4 O has 18% (and gains 0.49 e)", "closest_of_those_metals": "In–In at 2.79 Å, against 3.31 in the perfect film"}, "H's_wavenumbers_cm⁻¹": [3450, 972, 631], "film's_change": {"furthest_move": "O by 1.57 Å", "move_over_0.5_Å": "7 O, 1 In, 1 Zn and 2 Ga", "bonds_broken": "6 In–O, 1 Ga–O and 1 Zn–O", "bonds_made": "3 In–O, 1 Ga–O and 1 Zn–O"}, "atoms_within_3.5_Å_xyz": "H 0.00 0.00 0.00; O 0.61 0.19 0.74; O -0.95 -0.31 -1.67; Ga 0.28 1.61 1.82; O -0.19 2.52 -1.14; O -0.50 -2.11 1.74; In 1.46 -1.48 1.91; In -2.86 -0.56 -0.76; O -2.75 -0.07 1.27; O 2.75 -0.48 -1.17; In -0.15 1.34 -2.87; Ga -0.71 -2.01 -2.37; O 0.28 -3.01 -1.10; O -1.41 2.18 2.15; O 1.50 2.82 1.22; Ga -2.12 -1.41 2.31", "formation_energy_eV": {"r²SCAN": 0.87, "HSE06": 0.53, "DD-PBE0": 0.16, "HISS": 0.19, "HSE06, relaxed": 0.48}, "notes": ["Here, in r²SCAN, the highest filled level lies over the conduction edge or within 0.3 eV of it, so in a larger cell the band may take its electrons.", "The film doesn't go back once this form is undone, but in r²SCAN stays 0.44 eV over where it began, which could hide a gain of its own."]}, {"hydrogen_is": "a hydroxyl", "hydrogen": [{"nearest_O_Å": 0.993, "next_O_Å": 1.68, "between_those_O_Å": 2.64, "nearest_O's_metals": "Ga at 2.04 Å (5 O), In at 2.17 Å (6 O), In at 2.57 Å (6 O)", "Bader_charge_e": 0.61}], "trapped_electrons": {"of_the_highest_filled_level": "In with 4 O has 19% (and gains 0.55 e), In with 4 O has 17% (and gains 0.50 e)", "closest_of_those_metals": "In–In at 2.87 Å, against 3.49 in the perfect film"}, "H's_wavenumbers_cm⁻¹": [3117, 1098, 965], "film's_change": {"furthest_move": "O by 2.55 Å", "move_over_0.5_Å": "1 O and 1 Zn", "bonds_broken": "2 In–O and 2 Zn–O", "bonds_made": "1 In–O, 1 Ga–O and 1 Zn–O"}, "atoms_within_3.5_Å_xyz": "H 0.00 0.00 0.00; O -0.73 0.60 0.30; O 1.37 -0.97 -0.02; O 0.30 0.37 -2.53; In 0.29 2.48 0.64; O -1.82 -1.83 -0.13; In 1.65 -0.39 2.13; Ga -2.20 1.51 -0.79; In 0.27 -2.78 -0.33; O 1.78 2.03 -0.80; In 2.29 0.06 -1.65; In -1.35 -1.16 -2.31; In -2.50 -0.64 1.70; O 0.93 1.64 2.45; O -0.96 2.86 -1.28; O -3.01 1.29 0.87; O -2.89 0.16 -1.84", "formation_energy_eV": {"r²SCAN": 0.93, "HSE06": 0.61, "DD-PBE0": 0.25, "HISS": 0.23, "HSE06, relaxed": 0.55}, "notes": ["Here, in r²SCAN, the highest filled level lies over the conduction edge or within 0.3 eV of it, so in a larger cell the band may take its electrons.", "The film doesn't go back once this form is undone, but in r²SCAN stays 1.66 eV over where it began, which could hide a gain of its own."]}], "that_level_with_the_lower_of_H⁻_and_a_hydroxyl_beside_two_trapped_electrons_eV": {"r²SCAN": 1.02, "HSE06": 0.89, "DD-PBE0": 0.53, "HISS": 0.56, "HSE06, relaxed": 0.84}, "methods_agree_on_that_one's_sign": true, "notes": ["The defect was undone at 78 minima of charge +1, and the film gained under 0.05 eV at each."], "run_times": ["rough r²SCAN relaxations of a search, in our DFT code, 186 runs (174 to 175 atoms): 111 to 2,264 s each on 4 vCPUs (AMD EPYC, Intel Xeon).", "r²SCAN single points at the search's sites, with the search for lower states, in our DFT code, 5 runs (175 atoms): 25 to 132 s each on one H100.", "r²SCAN relaxation and single point, in our DFT code, 12 runs (174 to 175 atoms): 190 to 1,063 s each on 8 vCPUs (AMD EPYC, Intel Xeon).", "single points in HSE06, DD-PBE0, HISS, with the search for lower states, in our DFT code, 21 runs (175 atoms): 39 to 77 s each on one H100.", "HSE06 relaxation and single point, in our DFT code, 8 runs (175 atoms): 25 to 36 s each on one H100.", "single points in HSE06, DD-PBE0, HISS, with the search for lower states, in our DFT code (174 atoms): 47 s on one H200.", "HSE06 relaxation and single point, in our DFT code (174 atoms): 20 s on one H200.", "rough r²SCAN relaxations of a search, in our DFT code (174 atoms): 66 s on 8 vCPUs (AMD EPYC).", "single points in r²SCAN, HSE06, DD-PBE0, HISS, with the search for lower states, in our DFT code (174 atoms): 126 s on one H200.", "single points in HSE06, with the search for lower states, in our DFT code (174 atoms): 36 s on one H200.", "the whole cell's rough r²SCAN force constants, by finite differences, in our DFT code, 16 runs (175 atoms): 146 to 222 s each on one H100.", "r²SCAN saddle search and single point, in our DFT code, 13 runs (175 atoms): 224 to 1,540 s each on 8 vCPUs (AMD EPYC, Intel Xeon).", "HSE06 saddle search and single point, in our DFT code, 13 runs (175 atoms): 29 to 45 s each on one H100.", "the molecule H₂ in each method, in our DFT code (2 atoms): 179 s on 8 vCPUs (AMD EPYC).", "r²SCAN force constants by finite differences, in our DFT code, 8 runs (175 atoms): 170 to 822 s each on 8 vCPUs (AMD EPYC, Intel Xeon)."]}